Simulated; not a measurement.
{"formula": "SmAgSi", "space_group": "P-62m", "property": "surface energy and work function", "of": {"face": "(1 0 -1 0)", "terminations": ["half a plane of Ag, with Si at 0.53 Å beneath it as cut", "half a plane of Ag, with SmAgSi at 1.54 Å beneath it as cut"]}, "method": {"name": "r²SCAN on a slab", "program": "our DFT code", "known_error": "In our r²SCAN tests, work functions were 0.2 eV too low on average and up to 0.7 (37 faces of 16 crystals), and five elements' mean surface energies within 21% of measurement; compounds' are untested."}, "notes": ["The surface stress is rough: in our test on one face of a metal, it went from 0.8 to 1.9 N/m with the mesh and the thickness.", "The cut leaves half of one plane on each side, and a face that ends in a whole plane can have very different values.", "The cut breaks 16.4 Sm–Ag (3.20 to 3.35 Å), 9.9 Ag–Si (2.73 to 2.77 Å), 9.9 Sm–Si (2.97 to 3.02 Å), 6.6 Sm–Sm (3.72 Å) and 3.3 Ag–Ag (3.07 Å) bonds per nm², for the two new faces together.", "The slab's two sides differ, so its energy and stress are their means, and any pair of numbers is in the order of the terminations.", "The slab is bare and stoichiometric. A learned potential (PET-OMat) chose its cut and starting positions, from which r²SCAN relaxed it, with its middle held. A reconstruction may have been missed, and no other thickness was tried.", "The remaining notes are on the crystal's structure and ground state.", "Sm is calculated as trivalent, with its 4f electrons held in the core, so their moment and levels are left out. Its PAW file is pslibrary's, regenerated with an added f projector that was set by agreement with VASP."], "structure": {"cell": {"a": 7.14, "c": 4.259}, "sites": [["Sm", "3f", 0.4163, 0, 0], ["Ag", "3g", 0.7516, 0, 0.5], ["Si", "1a", 0, 0, 0], ["Si", "2d", "1/3", "2/3", 0.5]], "relaxed_in": "r²SCAN", "starting_structure": "a calculated one from the Materials Project", "slab": {"atoms": 54, "thickness_A": 18.6, "surface_cell": {"a": 7.14, "b": 8.52, "gamma": 90.0}}}, "values": {"mean_surface_energy_J_per_m2": 1.43, "work_function_eV": [3.9, 3.51], "mean_tensile_surface_stress_averaged_over_directions_N_per_m": 0.6, "outer_atoms_move_out_from_slab_middle_A": [{"Ag": -0.29}, {"Ag": -0.33}]}, "ground_state": {"method": "r²SCAN", "program": "our DFT code", "energy_above_hull_meV_per_atom": 0, "magnetic_order_without_4f_moments": "none"}, "notes_on_the_results": {"notes": ["Another cut of this face gives 1.41 J/m², as the mean of its two sides.", "Another cut of this face gives 1.41 J/m²."]}, "run_times": {"this_property": ["The learned potential PET-OMat, first guess at the structure, which DFT may not use (9 atoms): 12 s on 4 vCPUs (AMD EPYC).", "The learned potential PET-OMat, screening and relaxations of candidate slabs, 3 runs (at most 112 atoms): from 26 s (1 face) to 3.8 min (11 faces) on 16 vCPUs, summing to 5.2 min.", "Our DFT code, r²SCAN relaxation in a fixed cell, 5 runs (cell with vacuum): from 45 s (27 atoms, 36 k-points, 5 steps) to 4.1 min (54 atoms, 30 k-points, 5 steps) on 16 vCPUs, summing to 9.1 min.", "Our DFT code, r²SCAN single point, 6 runs: from 28 s (27 atoms, 64 k-points, cell with vacuum) to 3.8 min (54 atoms, 56 k-points, cell with vacuum) on 16 vCPUs (Intel Xeon), summing to 12 min.", "Our DFT code, r²SCAN single point, 3 runs (9 atoms): from 38 s (1,024 k-points) to 2.4 min (1,176 k-points) on 4 vCPUs (Intel Xeon), summing to 5.2 min.", "Together these used 7.5 vCPU-hours.", "These runs were for 5 cuts of its faces together."]}}